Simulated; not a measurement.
{"formula": "Ti3VMo", "space_group": "P2_1/m", "property": "Bader charges", "method": {"name": "r²SCAN, with Bader's analysis of the density", "program": "our DFT code", "known_error": "In our tests on over 100 crystals, our DFT code's and VASP's mean charges of an element differed by 0.01 e in the median, and by about 0.3 e at most, in perchlorates, where our DFT code's match a calculation with all the electrons."}, "notes": ["Sites are numbered by element in the order of the structure's list, and are given only where an element's atoms differ by 0.05 e or more.", "A Bader charge is not an oxidation state: in a salt it's usually smaller, and in an alloy it also counts how the atoms share the space.", "Our own script averages the atoms' charges, and gives any maximum of the density on a bond between two like atoms of a non-metal or metalloid to those atoms.", "Electrons between the atoms, as in an electride, count as an atom's unless the density has a maximum there.", "The remaining notes are on the crystal's structure and ground state.", "r²SCAN can give a metal moments that are too large, or that the real one lacks, and can choose the wrong order."], "values": {"mean_charges_e": {"Ti": 0.82, "V": -0.62, "Mo": -1.85}, "charges_of_unlike_sites_e": {"Ti1": 0.74, "Ti2": 0.86, "Ti3": 0.87}, "mean_basin_volumes_Å3": {"Ti": 12.7, "V": 18.4, "Mo": 24.6}}, "structure": {"cell": {"a": 5.297, "b": 4.487, "c": 6.967, "beta": 102.2}, "sites": [["Ti", "2e", 0.1673, 0.25, 0.0329], ["Ti", "2e", 0.323, 0.25, 0.4547], ["Ti", "2e", 0.7556, 0.25, 0.2524], ["V", "2e", 0.5739, 0.25, 0.841], ["Mo", "2e", 0.9416, 0.25, 0.6563]], "relaxed_in": "r²SCAN", "starting_structure": "a calculated one from the Alexandria database"}, "ground_state": {"method": "r²SCAN", "program": "our DFT code", "energy_above_hull_meV_per_atom": 8, "magnetic_order": "antiferromagnetic"}, "run_times": {"this_property": ["Our DFT code, r²SCAN single point with Bader charges (20 atoms, 280 k-points, spin-polarised): 94 s on 16 vCPUs (AMD EPYC)."]}}